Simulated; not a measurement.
{"series": "Responses to fields and strains: HfO2 with 4 Sc on cation sites and 2 anion vacancies, in a cell of 32 formula units, as a (111) film", "what_changes": "the strain", "about": "These values are gathered from the members' own records, and the series may have further members that aren't given here. A pair of members is compared in the methods that have both. The methods disagree on it if two put it in opposite orders, each by more than any stated margin, and it's otherwise too close to tell if one is within that margin. Signs are counted likewise. A percentage is null where the mean size is within the margin. Agreement between methods doesn't show that they're right.", "quantities": [{"quantity": "the polar phase's static permittivity normal to the film", "methods_and_checks": ["DFT, for one domain at 0 K, from structures that the learned potential PET-MAD proposed. Each functional has its own relaxations. Against measurements, the static permittivity of stress-free cells in r²SCAN+rVV10 had errors of −31 to +145% (8 values) in HfO2 and its alloys and −11 to +27% (6 values) in ZrO2 and its alloys."], "members": [{"member": "-2%", "r²SCAN+rVV10": 22.3, "r²SCAN": 22.8, "PBEsol": 23.8, "LDA": 23.3}, {"member": "0%", "r²SCAN+rVV10": 21.0, "r²SCAN": 21.6, "PBEsol": 22.4, "LDA": 21.2}, {"member": "2%", "r²SCAN+rVV10": 22.1, "r²SCAN": 22.7, "PBEsol": 23.3, "LDA": 22.6}], "agreement": {"margin": 0.2, "all methods": {"on_each_member's_sign": {"agree": 3, "disagree": 0}, "on_each_pair's_order": {"agree": 2, "disagree": 0, "too_close_to_tell": 1}}, "r²SCAN against r²SCAN+rVV10": {"on_each_member's_sign": {"agree": 3, "disagree": 0}, "on_each_pair's_order": {"agree": 2, "disagree": 0, "too_close_to_tell": 1}, "mean_difference": 0.567, "mean_absolute_difference_as_percent_of_the_mean_size": 2.6, "mean_absolute_difference_in_changes_between_members_as_percent_of_their_mean_size": 7.7}, "PBEsol against r²SCAN+rVV10": {"on_each_member's_sign": {"agree": 3, "disagree": 0}, "on_each_pair's_order": {"agree": 2, "disagree": 0, "too_close_to_tell": 1}, "mean_difference": 1.37, "mean_absolute_difference_as_percent_of_the_mean_size": 6.3, "mean_absolute_difference_in_changes_between_members_as_percent_of_their_mean_size": 23.1}, "LDA against r²SCAN+rVV10": {"on_each_member's_sign": {"agree": 3, "disagree": 0}, "on_each_pair's_order": {"agree": 2, "disagree": 0, "too_close_to_tell": 1}, "mean_difference": 0.567, "mean_absolute_difference_as_percent_of_the_mean_size": 2.6, "mean_absolute_difference_in_changes_between_members_as_percent_of_their_mean_size": 61.5}}}, {"quantity": "the polar phase's e33, in C/m²", "methods_and_checks": ["DFT, for one domain at 0 K, from structures that the learned potential PET-MAD proposed. Each functional has its own relaxations. Signs are for an axis along the polarisation, as counted from the fluorite structure. This quantity wasn't checked against measurements in HfO2 or ZrO2."], "members": [{"member": "-2%", "r²SCAN+rVV10": -0.95, "r²SCAN": -0.86, "PBEsol": -0.92, "LDA": -0.89}, {"member": "0%", "r²SCAN+rVV10": -0.87, "r²SCAN": -0.78, "PBEsol": -0.8, "LDA": -0.89}, {"member": "2%", "r²SCAN+rVV10": -0.41, "r²SCAN": -0.47, "PBEsol": -0.46, "LDA": -0.38}], "agreement": {"margin": 0.015, "all methods": {"on_each_member's_sign": {"agree": 3, "disagree": 0}, "on_each_pair's_order": {"agree": 2, "disagree": 0, "too_close_to_tell": 1}}, "r²SCAN against r²SCAN+rVV10": {"on_each_member's_sign": {"agree": 3, "disagree": 0}, "on_each_pair's_order": {"agree": 3, "disagree": 0}, "mean_difference": 0.04, "mean_absolute_difference_as_percent_of_the_mean_size": 10.8, "mean_absolute_difference_in_changes_between_members_as_percent_of_their_mean_size": 27.8}, "PBEsol against r²SCAN+rVV10": {"on_each_member's_sign": {"agree": 3, "disagree": 0}, "on_each_pair's_order": {"agree": 3, "disagree": 0}, "mean_difference": 0.0167, "mean_absolute_difference_as_percent_of_the_mean_size": 6.7, "mean_absolute_difference_in_changes_between_members_as_percent_of_their_mean_size": 22.2}, "LDA against r²SCAN+rVV10": {"on_each_member's_sign": {"agree": 3, "disagree": 0}, "on_each_pair's_order": {"agree": 2, "disagree": 0, "too_close_to_tell": 1}, "mean_difference": 0.0233, "mean_absolute_difference_as_percent_of_the_mean_size": 4.9, "mean_absolute_difference_in_changes_between_members_as_percent_of_their_mean_size": 14.8}}}, {"quantity": "the polar phase's d33 with its plane clamped, in pm/V", "methods_and_checks": ["DFT, for one domain at 0 K, from structures that the learned potential PET-MAD proposed. Each functional has its own relaxations. Signs are for an axis along the polarisation, as counted from the fluorite structure. This quantity wasn't checked against measurements in HfO2 or ZrO2."], "members": [{"member": "-2%", "r²SCAN+rVV10": -3.49, "r²SCAN": -3.71, "PBEsol": -3.56, "LDA": -3.37}, {"member": "0%", "r²SCAN+rVV10": -1.83, "r²SCAN": -1.96, "PBEsol": -1.75, "LDA": -1.51}, {"member": "2%", "r²SCAN+rVV10": 0.47, "r²SCAN": 0.19, "PBEsol": 0.52, "LDA": 1.12}], "agreement": {"margin": 0.05, "all methods": {"on_each_member's_sign": {"agree": 3, "disagree": 0}, "on_each_pair's_order": {"agree": 3, "disagree": 0}}, "r²SCAN against r²SCAN+rVV10": {"on_each_member's_sign": {"agree": 3, "disagree": 0}, "on_each_pair's_order": {"agree": 3, "disagree": 0}, "mean_difference": -0.21, "mean_absolute_difference_as_percent_of_the_mean_size": 10.9, "mean_absolute_difference_in_changes_between_members_as_percent_of_their_mean_size": 3.8}, "PBEsol against r²SCAN+rVV10": {"on_each_member's_sign": {"agree": 3, "disagree": 0}, "on_each_pair's_order": {"agree": 3, "disagree": 0}, "mean_difference": 0.02, "mean_absolute_difference_as_percent_of_the_mean_size": 3.5, "mean_absolute_difference_in_changes_between_members_as_percent_of_their_mean_size": 3.8}, "LDA against r²SCAN+rVV10": {"on_each_member's_sign": {"agree": 3, "disagree": 0}, "on_each_pair's_order": {"agree": 3, "disagree": 0}, "mean_difference": 0.363, "mean_absolute_difference_as_percent_of_the_mean_size": 18.8, "mean_absolute_difference_in_changes_between_members_as_percent_of_their_mean_size": 13.4}}}, {"quantity": "the tetragonal phase's static permittivity normal to the film, with its fourfold axis at about 55° to the film's normal", "methods_and_checks": ["DFT, for one domain at 0 K, from structures that the learned potential PET-MAD proposed. Each functional has its own relaxations. Against measurements, the static permittivity of stress-free cells in r²SCAN+rVV10 had errors of −31 to +145% (8 values) in HfO2 and its alloys and −11 to +27% (6 values) in ZrO2 and its alloys."], "members": [{"member": "-2%", "note": "In every method the tetragonal cell has distorted with the cell's own period, and only 43 to 67% of the Hf and Zr that could have eight bonds keep them. That can halve its permittivity.", "r²SCAN+rVV10": 32.1, "r²SCAN": 28.4, "PBEsol": 35.8, "LDA": 30.0}, {"member": "0%", "note": "In every method the tetragonal cell has distorted with the cell's own period, and only 57 to 67% of the Hf and Zr that could have eight bonds keep them. That can halve its permittivity.", "r²SCAN+rVV10": 27.6, "r²SCAN": 28.5, "PBEsol": 28.0, "LDA": 27.1}, {"member": "2%", "note": "In every method the tetragonal cell has distorted with the cell's own period, and only 24% of the Hf and Zr that could have eight bonds keep them. That can halve its permittivity.", "r²SCAN+rVV10": 22.3, "r²SCAN": 23.0, "PBEsol": 23.7, "LDA": 22.4}], "agreement": {"margin": 0.3, "all methods": {"on_each_member's_sign": {"agree": 3, "disagree": 0}, "on_each_pair's_order": {"agree": 2, "disagree": 0, "too_close_to_tell": 1}}, "r²SCAN against r²SCAN+rVV10": {"on_each_member's_sign": {"agree": 3, "disagree": 0}, "on_each_pair's_order": {"agree": 2, "disagree": 0, "too_close_to_tell": 1}, "mean_difference": -0.7, "mean_absolute_difference_as_percent_of_the_mean_size": 6.5, "mean_absolute_difference_in_changes_between_members_as_percent_of_their_mean_size": 46.9}, "PBEsol against r²SCAN+rVV10": {"on_each_member's_sign": {"agree": 3, "disagree": 0}, "on_each_pair's_order": {"agree": 3, "disagree": 0}, "mean_difference": 1.83, "mean_absolute_difference_as_percent_of_the_mean_size": 6.7, "mean_absolute_difference_in_changes_between_members_as_percent_of_their_mean_size": 33.7}, "LDA against r²SCAN+rVV10": {"on_each_member's_sign": {"agree": 3, "disagree": 0}, "on_each_pair's_order": {"agree": 3, "disagree": 0}, "mean_difference": -0.833, "mean_absolute_difference_as_percent_of_the_mean_size": 3.3, "mean_absolute_difference_in_changes_between_members_as_percent_of_their_mean_size": 22.4}}}]}